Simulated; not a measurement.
{"formula": "TiO2", "space_group": "I4_1/amd", "property": "a dopant's or impurity's charge states, levels and formation energy", "of": {"defect": "Si on O's site"}, "series": ["Guests on O's site in TiO2 (I4_1/amd)", "Si on O's site in different crystals"], "results": {"r²SCAN": {"method": {"name": "r²SCAN supercell at one k-point, searched from several starting structures in PBEsol, corrected for its size, and set against HSE06's band edges, with the energies of the states that are stable or nearly so from a larger supercell of 144 atoms", "program": "VASP 6.6.1 for the supercells and the alignment of the band edges, and our DFT code for the host's permittivities, gap in HSE06 and competing phases, with our own scripts for the search, the relaxations and the size correction", "known_error": "As it's run here, against 16 measured levels of s and p elements on a site (12 in Si or Ge), this method was 0.09 eV off on average, or 7% of the gap (34% at worst), where guessing mid-gap is 31% off. That passed our mark. It gave no value for 2 more. The tests of the method as it's run here weren't blind: the calculation, and our rules for which values count, were refined after results on those cases had been seen, though nothing was fitted to them. Formation energies were checked only for 8 interstitial 3d metals in Si, and were 0.43 eV (16%) from measured ones on average, and mostly too low.", "formation_energies": "They are VASP's, all lowered by 0.53 eV, which is our DFT code's difference from it on single points at a charge of +6, each with its own elements. That is because VASP's PAW files here are lighter. The codes' difference can change with the guest's valence and bonds, so at another charge most of that shift may not apply."}, "values": {"host_band_gap_in_HSE06_eV": 3.63, "stable_charges": [6, 4, 3, 2, 1, 0], "further_charges_may_be_stable": true, "transition_levels": [{"charges": "+6/+4", "above_valence_band_eV": 3.46, "below_conduction_band_eV": 0.17}, {"charges": "+4/+3", "rests_on": "a hydrogen-like model with r²SCAN's band mass", "above_valence_band_eV": 3.56, "below_conduction_band_eV": 0.07, "kind": "shallow donor"}, {"charges": "+3/+2", "rests_on": "a hydrogen-like model with r²SCAN's band mass", "above_valence_band_eV": 3.59, "below_conduction_band_eV": 0.04, "kind": "shallow donor"}, {"charges": "+2/+1", "rests_on": "a hydrogen-like model with r²SCAN's band mass", "above_valence_band_eV": 3.62, "below_conduction_band_eV": 0.02, "kind": "shallow donor"}, {"charges": "+1/0", "rests_on": "a hydrogen-like model with r²SCAN's band mass", "above_valence_band_eV": 3.63, "below_conduction_band_eV": 0.0, "kind": "shallow donor"}], "formation_energy_with_fermi_level_at_valence_band_top_eV": {"+6": -19.04, "+4": -12.11, "+3": -8.54, "+2": -4.95, "+1": -1.33, "0": 2.29}, "formation_energy_with_fermi_level_in_mid_gap_eV": -8.14, "growth_for_these_energies": {"favours_the_defect": "most", "chemical_potentials_from_elements_at_0_K_eV": {"Si": -1.08, "O": -3.99}, "in_equilibrium_with": ["solid SiO₂ from the Materials Project", "solid Ti₅O₉"]}}, "bader_charges": {"method": "Bader's partition of r²SCAN's density in our DFT code, on VASP's structures and spins, in units of e. They are usually much smaller than formal charges.", "by_the_cell's_charge": {"+6": {"guest": 3.33, "atom_that_it_replaces": -1.19, "nearest_neighbours": [{"element": "O", "count": 5, "mean_charge": -1.44, "in_the_perfect_crystal": -1.19}]}, "+4": {"guest": 2.55, "atom_that_it_replaces": -1.19, "nearest_neighbours": [{"element": "O", "count": 4, "mean_charge": -1.48, "in_the_perfect_crystal": -1.19}]}}}, "second_code": {"method": "Our DFT code repeated the stable states in r²SCAN as single points on VASP's structures and spins, with its own PAW files and its own energies of the elements. It then searched each for a lower electronic state, with the spin free and the atoms held. The structures, the band edges, any change in a larger supercell and any hydrogen-like estimate are taken from the first calculation, so those aren't checked.", "formation_energy_from_the_elements_in_mid_gap": {"dft_eV": -5.23, "difference_as_percent": -11.2}, "search_by_charge": {"+6": "It found no state more than 0.05 eV lower.", "+4": "It found no state more than 0.05 eV lower."}}}, "HSE06": {"method": {"name": "HSE06 supercell at one k-point, with the atoms relaxed from where r²SCAN left them after a search in PBEsol, and corrected for its size, with r²SCAN's changes of energy in a larger supercell of 144 atoms", "program": "Our DFT code, after the semilocal runs in VASP 6.6.1, with our own scripts for the search, the relaxations and the size correction", "known_error": "As it's run here, against 18 measured levels of s and p elements on a site (13 in Si or Ge), this method was 0.08 eV off on average, or 9% of the gap (36% at worst), and mostly too high, where guessing mid-gap is 32% off. That passed our mark. The tests of the method as it's run here weren't blind: the calculation, and our rules for which values count, were refined after results on those cases had been seen, though nothing was fitted to them."}, "values": {"host_band_gap_eV": 3.67, "stable_charges": null, "transition_levels": [{"charges": "+6/+5", "above_valence_band_eV": null, "below_conduction_band_eV": null}, {"charges": "+5/+4", "above_valence_band_eV": null, "below_conduction_band_eV": null}, {"charges": "+4/+3", "above_valence_band_eV": null, "below_conduction_band_eV": null}, {"charges": "+3/+2", "above_valence_band_eV": null, "below_conduction_band_eV": null}, {"charges": "+2/+1", "above_valence_band_eV": null, "below_conduction_band_eV": null}, {"charges": "+1/0", "above_valence_band_eV": null, "below_conduction_band_eV": null}]}}, "DD-RSH-CAM": {"method": {"name": "DD-RSH-CAM supercell at one k-point, with the atoms relaxed from where r²SCAN left them after a search in PBEsol, and corrected for its size, with r²SCAN's changes of energy in a larger supercell of 144 atoms", "program": "Our DFT code, after the semilocal runs in VASP 6.6.1, with our own scripts for the search, the relaxations and the size correction", "known_error": "As it's run here, against 16 measured levels of s and p elements on a site (13 in Si or Ge), this method was 0.10 eV off on average, or 10% of the gap (42% at worst), and mostly too high, where guessing mid-gap is 31% off. That passed our mark. It gave no value for 2 more. The tests of the method as it's run here weren't blind: the calculation, and our rules for which values count, were refined after results on those cases had been seen, though nothing was fitted to them."}, "values": {"host_band_gap_eV": 4.66, "stable_charges": null, "transition_levels": [{"charges": "+6/+3", "above_valence_band_eV": null, "below_conduction_band_eV": null}, {"charges": "+3/+2", "above_valence_band_eV": null, "below_conduction_band_eV": null}, {"charges": "+2/+1", "above_valence_band_eV": null, "below_conduction_band_eV": null}, {"charges": "+1/0", "above_valence_band_eV": null, "below_conduction_band_eV": null}]}}}, "formation_energy_from_the_elements_in_mid_gap": {"about": "The guest comes from its element at 0 K, and any atom that it replaces returns to its own, so no compound limits their chemical potentials. The Fermi level is in the middle of HSE06's gap, and each method has its own lowest charge there. The elements have r²SCAN's structures and magnetic orders in each method, but for weak moments and moves worth under 0.05 eV, and any change that r²SCAN found in a larger supercell is added in each. Unless it's noted otherwise, the r²SCAN and rev-vdW-DF2 values are VASP's, shifted by our DFT code's difference from it on single points in r²SCAN. The HSE06 value comes from the same code and supercells as its levels, with no dispersion forces. The rev-vdW-DF2 value comes from single points in VASP on r²SCAN's structures and spins, at each charge within 0.5 eV of the lowest in r²SCAN. HSE06's and rev-vdW-DF2's formation energies haven't been checked against measurements. The shift of VASP's values is 0.53 eV downwards.", "r²SCAN": {"program": "VASP, shifted towards our DFT code", "charge": 6, "energy_eV": -5.23}, "HSE06": {"program": "our DFT code", "charge": 6, "energy_eV": -6.37, "by_charge_with_fermi_level_at_valence_band_top_eV": {"+6": -17.39}}, "rev-vdW-DF2": {"program": "VASP, shifted towards our DFT code", "charge": 6, "energy_eV": -4.65}, "agreement": {"on_the_sign": "they agree", "spread_eV": 1.72, "spread_as_percent_of_the_mean_size": 32}}, "explaining_quantities": {"about": "These are for the first supercell, and the charges that came out stable, except those whose energy is only an estimate. Each functional relaxes from the last one's structure, and stops once it's predicted to gain under 8 meV more (16 in r²SCAN, after its first step), so distances may be a few hundredths of an Å off its own minimum, or still the last one's. One k-point can split bonds that should be equal, by as much as 6% for a soft centre in a narrow gap, and so a splitting of that size doesn't show a real distortion. A guest's move off its site may be false too. Orbitals are Kohn–Sham ones at the supercell's one k-point, which misses the band edges, and count from that functional's own valence-band top with no correction for the cell's charge, so they aren't transition levels. The nearest atoms needn't all be bonded.", "host_band_edges_on_r²SCAN's_structure_with_the_mean_potentials_aligned": {"r²SCAN": {"valence_band_top_eV": 0.0, "conduction_band_bottom_eV": 2.51}, "HSE06": {"valence_band_top_eV": -0.63, "conduction_band_bottom_eV": 3.0}}, "host_static_permittivity_in_r²SCAN_principal_values": [27.2, 58.1, 58.1], "r²SCAN": {"moments_and_shares": "within VASP's atomic spheres", "nearest_atoms_of_the_replaced_atom_Å": {"Ti": [1.93, 1.93, 1.99]}, "by_charge": {"+6": {"nearest_atoms_Å": {"O": [1.75, 1.79]}, "guest_off_its_site_Å": 1.86, "largest_move_of_a_host_atom_Å": 2.22, "the_cell's_moment_μB": 0, "highest_filled_orbital": {"eV": -0.07, "percent_on_the_guest": 0}, "lowest_empty_orbital": {"eV": 3.0, "percent_on_the_guest": 0}}, "+4": {"nearest_atoms_Å": {"O": [1.76]}, "guest_off_its_site_Å": 1.86, "largest_move_of_a_host_atom_Å": 0.62, "the_cell's_moment_μB": 0, "highest_filled_orbital": {"eV": 1.82, "percent_on_the_guest": 6}, "lowest_empty_orbital": {"eV": 2.98, "percent_on_the_guest": 0}}}}, "HSE06": {"moments_and_shares": "Hirshfeld's and Voronoi's, in our DFT code", "nearest_atoms_of_the_replaced_atom_Å": {"Ti": [1.93, 1.94, 1.98]}, "by_charge": {"+6": {"is_settled": false, "nearest_atoms_Å": {"O": [1.75, 1.79]}, "guest_off_its_site_Å": 1.85, "largest_move_of_a_host_atom_Å": 2.2, "the_cell's_moment_μB": 0, "highest_filled_orbital": {"eV": -0.06, "percent_on_the_guest": 0}, "lowest_empty_orbital": {"eV": 4.24, "percent_on_the_guest": 0}}}}, "DD-RSH-CAM": {"moments_and_shares": "Hirshfeld's and Voronoi's, in our DFT code", "nearest_atoms_of_the_replaced_atom_Å": {"Ti": [1.94, 1.94, 1.97]}, "by_charge": {"+6": {"is_settled": false, "nearest_atoms_Å": {"O": [1.75, 1.79]}, "guest_off_its_site_Å": 1.85, "largest_move_of_a_host_atom_Å": 2.16, "the_cell's_moment_μB": 0, "highest_filled_orbital": {"eV": -0.05, "percent_on_the_guest": 0}, "lowest_empty_orbital": {"eV": 5.22, "percent_on_the_guest": 0}}, "+3": {"is_settled": false, "nearest_atoms_Å": {"O": [1.64, 1.66, 1.66, 1.74]}, "guest_off_its_site_Å": 1.89, "largest_move_of_a_host_atom_Å": 0.74, "the_cell's_moment_μB": 1, "moment_on_the_guest_μB": 0.0, "highest_filled_orbital": {"eV": 2.83, "percent_on_the_guest": 14}, "lowest_empty_orbital": {"eV": 5.23, "percent_on_the_guest": 0}}}}}, "structure": {"host": {"relaxed_in": "r²SCAN", "relaxed_by": "our DFT code", "origin_choice": 2, "cell": {"a": 3.778, "c": 9.58}, "sites": [["Ti", "4a", 0, 0.75, 0.125], ["O", "8e", 0, 0.25, 0.0823]], "starting_structure": "a measured one from the Crystallography Open Database"}, "defect_in_r²SCAN": {"supercell_vectors_Å": [[0.0, 0.0, 9.58], [-7.555, 7.555, 0.0], [-9.444, -1.889, 4.79]], "the_16_nearest_atoms_from_the_guest_by_charge_Å": {"+6": [["O", -0.02, 1.49, 0.78], ["O", 0.02, 0.03, -1.69], ["O", 0.07, -1.53, 0.72], ["O", -1.75, -0.07, 0.11], ["O", 1.78, 0.11, -0.05], ["Ti", -2.03, -0.06, -1.94], ["Ti", 1.99, -0.38, -1.96], ["Ti", 1.99, 1.93, 0.7], ["Ti", -2.12, 1.92, 0.48], ["Ti", -2.05, -2.07, 0.45], ["Ti", 1.99, -2.21, 0.51], ["O", -2.08, 1.8, -1.48], ["O", -1.96, -1.96, -1.51], ["O", 1.94, -2.09, -1.5], ["O", 0.02, -0.07, 3.26], ["Ti", -0.01, -1.94, 2.87]], "+4": [["O", -0.04, -0.01, -1.68], ["O", 0.03, -1.51, 0.75], ["O", 0.01, 1.51, 0.76], ["O", -1.76, -0.01, 0.13], ["Ti", 1.99, -0.02, -1.88], ["Ti", 1.97, 1.95, 0.49], ["Ti", -2.08, 0.01, -1.92], ["Ti", 1.98, -2.02, 0.49], ["Ti", -2.06, -2.0, 0.48], ["Ti", -2.08, 2.0, 0.5], ["O", 2.01, 1.84, -1.43], ["O", 2.0, -1.88, -1.42], ["O", -2.04, 1.89, -1.46], ["O", -2.05, -1.89, -1.47], ["O", -0.04, -0.01, 3.3], ["Ti", -0.06, 1.95, 2.93]]}}}, "notes": {"on all the methods": ["Charges from +6 to −2 were calculated, in a supercell of 72 atoms whose images lie 9.6 Å apart. There, at one mean-value k-point, away from Γ, VASP relaxed 58 defect structures with PBEsol, and then, with r²SCAN, the best at each charge that the defect held. A relaxation stops, often at its first step in the second functional, once it is predicted to gain under 4 meV more in the first or 8 meV in the second (16 after its first step), and that gain is counted. One that runs out of steps may have up to 50 meV left. The size correction (after Kumagai and Oba) uses a static permittivity of 27 to 58 by axis. Of the structures in PBEsol, 24 began from random distortions, at charges of +6 and +4. Where PBEsol left other forms near the best there, the lowest few were relaxed in r²SCAN too. Last, two in PBEsol began from the best structure of a nearby charge. That stage found no clearly lower state that is counted.", "Only the nearest neighbours are listed, so longer bonds may be left out.", "Every value leaves out spin–orbit coupling, which in r²SCAN hardly changes the host's gap.", "The host was relaxed with its symmetry kept. On a coarser k-mesh that both codes took, VASP's gap with the supercell's PAW files differs from our DFT code's in HSE06 by −0.082 eV (−2.3%), and in DD-RSH-CAM by −0.095 eV (−2.1%). The conduction-band bottom is set by our DFT code's gap, so depths below it from VASP's cells would change by as much against VASP's own.", "DD-RSH-CAM's share of exact exchange comes from the electronic permittivity in r²SCAN, and wasn't made self-consistent. Fitted to the screening in the random-phase approximation on r²SCAN's bands, its inverse range is 1.39 Å⁻¹.", "The search can still miss a lower structure. In 91 settled defects of a random sample, twelve further random starting structures at each charge that they held lowered the least energy at some Fermi level by over 0.1 eV in 11, in r²SCAN's first supercell. The median of those falls was 0.4 eV (17% of the gap), and the largest 1.9 eV. Counting unstable charges too, 27 of 424 states fell by over 0.1 eV. This record's values include no such further random structures.", "To scale any error here, 0.1 eV is 2.8% of this crystal's gap in HSE06. The tests and other runs of ours that the methods' notes cite mostly used earlier builds of the programs."], "on r²SCAN": ["Aligned by the mean electrostatic potential, HSE06's valence-band top lies 0.63 eV below r²SCAN's, and its conduction-band bottom 0.49 eV above r²SCAN's, whose gap is 2.51 eV with the supercell's settings. Unless it is said below, a deep level stays put while those edges move, so its depth changes by that edge's shift.", "With r²SCAN, VASP also relaxed the states that are stable or nearly so in a larger supercell, of 144 atoms whose images lie 12.2 Å apart, and corrected them likewise. That changed their energies by +0.49 eV at +6, +0.33 eV at +5 and +0.19 eV at +4. The results include those changes, while the structures are the first cell's. Any other charge takes the change of the nearest one that was repeated. Counting from the valence-band top, the first cell alone gave (+6/+5) not settled; (+5/+4) not settled; (+4/+3) not settled; (+3/+2) not settled; (+2/+1) not settled; (+1/0) not settled. A still larger cell might move the formation energy by up to as much again, either way.", "The level (+6/+4) is where those two charges cross, but the charge +5 may be stable between them, since its electron might trap itself in so polar a crystal, and no distortion that would trap it was calculated. The charge of +4 may not be stable at all, since the state at a charge of +5 may lie lower. The level (+4/+3) is shallow: no deeper state of its electron was found by a search that began in PBEsol, and a hydrogen-like model with a calculated band mass of 0.63 free-electron masses binds it by roughly 0.067 eV. The level (+3/+2) is shallow: no deeper state of its electron was found by a search that began in PBEsol, and a hydrogen-like model with a calculated band mass of 0.63 free-electron masses binds it by roughly 0.038 eV. The level (+2/+1) is shallow: no deeper state of its electron was found by a search that began in PBEsol, and a hydrogen-like model with a calculated band mass of 0.63 free-electron masses binds it by roughly 0.017 eV. The level (+1/0) is shallow: no deeper state of its electron was found by a search that began in PBEsol, and a hydrogen-like model with a calculated band mass of 0.63 free-electron masses binds it by under 0.01 eV.", "At a charge of +6 the correction for the cell's size is 1.5 eV. It takes the charge as a point, and hasn't been tested here at so high a charge, so what rests on that state is less sure than usual.", "These further numbers aren't settled. By r²SCAN's own states, at +6, +5, +4 and +2, (+6/+5) lies 0.37 eV inside the conduction band.", "O₂ is taken as no richer than at 1000 K and 1 bar, and all else is at 0 K. With the Fermi level less than 3.17 eV above the valence-band top its energy is below zero, so it would form until it had pushed the Fermi level back.", "The size correction reaches 1.5 eV in the first supercell, so the energy at a charge of +6 is less sure. The level (+6/+4) lies inside r²SCAN's own conduction band, and would leave the gap if it moved with that edge to HSE06's. In such a compound of Ti, HSE06's gap may be too wide as well as too narrow, and the levels' depths err with it. The edges' error also passes into the formation energies of charged states, and of those with a shallow or localised carrier.", "The chemical potentials rest on energies at 0 K in r²SCAN, by our DFT code, of the elements, the host and any competing phases, each relaxed within its symmetry and searched for lower magnetic states in small cells. Those phases were picked from lists of known and predicted crystals by earlier calculations and learned potentials' estimates, so one may have been missed. Unmeasured cells that seem to be only the host with a little of the guest weren't counted."], "on HSE06": ["Our DFT code then relaxed the perfect cell and five of the defect's structures in HSE06, on the same lattice. The perfect cell's atoms moved by up to 0.01 Å, which gained 0.06 eV, and the defect's structures were given the same moves beforehand. The valence-band top and the gap of 3.67 eV are HSE06's by our DFT code for the crystal's own cell, whose atoms were relaxed likewise, but on a k-mesh and with its symmetry kept. That widened the gap by 0.04 eV.", "At each structure's end our DFT code searched for a lower electronic state, with the net spin free. The atoms were held in that search, so it can miss a state that is lower only once they have moved. For the states that count it found none more than 0.03 eV lower.", "With r²SCAN, VASP also relaxed the states that are stable or nearly so in a larger supercell, of 144 atoms whose images lie 12.2 Å apart, and corrected them likewise. That changed their energies by +0.49 eV at +6, +0.33 eV at +5 and +0.19 eV at +4. HSE06 wasn't run in that cell, and its energies at those charges are given the same changes. Any other charge takes the change of the nearest one that was repeated.", "As the Fermi level rises through the gap, the defect's charge seems to go from +6 to +5, then +4, then +3, then +2, then +1, then 0. (+6/+5) isn't settled: at a charge of +5, its electron might trap itself in so polar a crystal, and no distortion that would trap it was calculated. (+5/+4) isn't settled: at a charge of +5, its electron might trap itself in so polar a crystal, and no distortion that would trap it was calculated. (+4/+3) isn't settled: at a charge of +4, a further electron may well be held like the one before it, but this method can't show by how much. (+3/+2) isn't settled: at a charge of +3, a further electron may well be held like the one before it, but this method can't show by how much. (+2/+1) isn't settled: at a charge of +2, a further electron may well be held like the one before it, but this method can't show by how much. (+1/0) isn't settled: at a charge of +1, a further electron may well be held like the one before it, but this method can't show by how much. It isn't known whether the defect can turn negative.", "Counting from the valence-band top, the study from r²SCAN's energies, in HSE06's gap of 3.63 eV on r²SCAN's structure, has (+6/+4) unsettled at 3.46 eV; (+4/+3) shallow, about 0.067 eV from the conduction-band bottom by a hydrogen-like model; (+3/+2) shallow, about 0.038 eV from the conduction-band bottom by a hydrogen-like model; (+2/+1) shallow, about 0.017 eV from the conduction-band bottom by a hydrogen-like model; (+1/0) shallow, under 0.01 eV from the conduction-band bottom by a hydrogen-like model.", "In HSE06 some of the charge is in a band at a charge of +3, so that state is left out.", "The defect's own relaxation in HSE06 gained 0.09 eV at +6, 0.08 eV at +5, 0.06 eV at +4 and 0.11 eV at +2.", "At a charge of +6 the correction for the cell's size is 0.6 eV. It takes the charge as a point, and hasn't been tested here at so high a charge, so what rests on that state is less sure than usual.", "These further numbers aren't settled. A state at a charge of +3 isn't counted, since some of the charge is in a band. If it is counted, then by HSE06's own states, at +6, +5, +4, +3 and +2, the metastable (+5/+4) lies 0.42 eV below the conduction-band bottom, (+4/+3) lies 0.32 eV inside the conduction band, (+6/+5) lies 0.66 eV inside the conduction band and (+3/+2) lies 2.67 eV inside the conduction band. A level so far inside a band says little of the defect, since one of its two states is then far from the lowest at its charge. The energy of so spread an electron depends on the cell. At its one k-point, the perfect crystal's lowest empty level lies 0.46 eV above the conduction-band bottom, and the electron gains up to 0.16 eV by exchange with itself.", "In such a compound of Ti, HSE06's gap may be too wide as well as too narrow, and the levels' depths err with it."], "on DD-RSH-CAM": ["Our DFT code then relaxed the perfect cell and five of the defect's structures in DD-RSH-CAM, on the same lattice. The perfect cell's atoms moved by up to 0.02 Å, which gained 0.19 eV, and the defect's structures were given the same moves beforehand. The valence-band top and the gap of 4.66 eV are DD-RSH-CAM's by our DFT code for the crystal's own cell, whose atoms were relaxed likewise, but on a k-mesh and with its symmetry kept. That widened the gap by 0.09 eV. DD-RSH-CAM's share of exact exchange falls from 100% at short range to 17% at long range, which is the inverse of the crystal's electronic permittivity, and is half way between at 0.3 Å. Where a band edge is made of d levels whose shell isn't full, DD-RSH-CAM's gap can be far too wide: by 1 to 3 eV in the monoxides from MnO to NiO (Liu et al., 2020, J. Phys.: Condens. Matter 32, 015502). In our tests it is 0.7 eV too wide in TiO₂, whose shell is empty, and in LiCoO₂, whose cobalt has no moment, it is 6.5 eV where HSE06 gives 4.2.", "At each structure's end our DFT code searched for a lower electronic state, with the net spin free. The atoms were held in that search, so it can miss a state that is lower only once they have moved. For the states that count it found none more than 0.03 eV lower.", "With r²SCAN, VASP also relaxed the states that are stable or nearly so in a larger supercell, of 144 atoms whose images lie 12.2 Å apart, and corrected them likewise. That changed their energies by +0.49 eV at +6, +0.33 eV at +5 and +0.19 eV at +4. DD-RSH-CAM wasn't run in that cell, and its energies at those charges are given the same changes. Any other charge takes the change of the nearest one that was repeated.", "As the Fermi level rises through the gap, the defect's charge seems to go from +6 to +3, then +2, then +1, then 0. (+6/+3) isn't settled: at a charge of +5, its electron might trap itself in so polar a crystal, and no distortion that would trap it was calculated. Whatever that state's energy, the charges +6 and +4 cross 4.36 eV above the valence-band top and 0.30 eV below the conduction-band bottom. The charge of +3 may not be stable at all, since the state at a charge of +5 may lie lower. (+3/+2) isn't settled: at a charge of +2, a further electron may well be held like the one before it, but this method can't show by how much. (+2/+1) isn't settled: at a charge of +2, a further electron may well be held like the one before it, but this method can't show by how much. (+1/0) isn't settled: at a charge of +1, a further electron may well be held like the one before it, but this method can't show by how much. It isn't known whether the defect can turn negative.", "Counting from the valence-band top, the study from r²SCAN's energies, in HSE06's gap of 3.6 eV, has (+6/+4) unsettled at 3.46 eV; (+4/+3) shallow, about 0.067 eV from the conduction-band bottom by a hydrogen-like model; (+3/+2) shallow, about 0.038 eV from the conduction-band bottom by a hydrogen-like model; (+2/+1) shallow, about 0.017 eV from the conduction-band bottom by a hydrogen-like model; (+1/0) shallow, under 0.01 eV from the conduction-band bottom by a hydrogen-like model.", "At a charge of +3, with one unpaired electron and 83% of the atoms' spin on one Ti, it has 4 O at 1.64 to 1.74 Å, where O had 3 Ti at 1.94 to 1.96 Å (of which 3 Ti are now 2.78 to 2.91 Å away), and lies 1.9 Å off the site, and one O atom has moved 0.7 Å towards the defect's site.", "The defect's own relaxation in DD-RSH-CAM gained 0.22 eV at +6, 0.17 eV at +5, 0.14 eV at +4, 0.66 eV at +3 and 0.25 eV at +2.", "The following capture's numbers are only for information, and aren't settled, since one of its two states isn't counted as stable. At a charge of +3 the defect can capture a hole from the valence-band top, which frees 4.14 eV. The atoms then move, by 1.2 amu^½ Å in mass-weighted distance, and give 0.97 eV to phonons, so the emission peaks at 3.17 eV. Of that relaxation, 0.32 eV is the correction for the cell's size, mostly for the ions' polarisation beyond it. The motion and its forces are only those within the cell. By the forces that set off that motion, the phonons' mean energy is 91 meV, and so the Huang–Rhys factor is 11. That makes the band 0.70 eV wide at half its height in the cold, and 0.72 eV at 300 K. The two states' parabolas cross 2.6 eV up, which is the classical barrier to capture without light. Any error in DD-RSH-CAM's gap passes into these energies. This capture is at the level (+4/+3), 4.14 eV above the valence-band top and 0.52 eV below the conduction-band bottom. That isn't among the levels above, since the state at a charge of +4 misses being stable by 0.15 eV where it comes nearest. In that state, it has 4 O at 1.66 to 1.75 Å, where O had 3 Ti at 1.94 to 1.96 Å (of which 3 Ti are now 2.76 to 2.91 Å away), and lies 1.9 Å off the site.", "At a charge of +6 the correction for the cell's size is 0.8 eV. It takes the charge as a point, and hasn't been tested here at so high a charge, so what rests on that state is less sure than usual.", "These further numbers aren't settled. By DD-RSH-CAM's own states, at +6, +5, +4, +3 and +2, (+6/+3) lies 0.37 eV below the conduction-band bottom, (+6/+5) lies 0.21 eV inside the conduction band and (+3/+2) lies 2.60 eV inside the conduction band. A level so far inside a band says little of the defect, since one of its two states is then far from the lowest at its charge."]}, "run_times": ["HSE06 single point, with a search for lower states, in our DFT code (72 atoms): 349 s on 8 vCPUs (AMD EPYC).", "HSE06 relaxation, with a search for lower states, in our DFT code, 6 runs (72 atoms): 170 to 2,668 s each on 8 vCPUs (AMD EPYC, Intel Xeon).", "HSE06 band edges of the host in our DFT code (6 atoms): 8 s on 16 vCPUs (AMD EPYC).", "HSE06 relaxation of the host's own cell in our DFT code (6 atoms): 70 s on 8 vCPUs (Intel Xeon).", "HSE06 band edges of the host in our DFT code (6 atoms): 18 s on 8 vCPUs (AMD EPYC).", "DD-RSH-CAM single point, with a search for lower states, in our DFT code, 2 runs (72 atoms): 396 to 801 s each on 8 vCPUs (AMD EPYC, Intel Xeon).", "DD-RSH-CAM relaxation, with a search for lower states, in our DFT code, 6 runs (72 atoms): 197 to 4,767 s each on 8 vCPUs (AMD EPYC, Intel Xeon).", "DD-RSH-CAM band edges of the host in our DFT code (6 atoms): 13 s on 16 vCPUs (AMD EPYC).", "DD-RSH-CAM relaxation of the host's own cell in our DFT code (6 atoms): 35 s on 8 vCPUs (AMD EPYC).", "DD-RSH-CAM band edges of the host in our DFT code (6 atoms): 32 s on 8 vCPUs (AMD EPYC).", "HSE06 single point of a reference in our DFT code, 2 runs (2 atoms): 10 to 11 s each on 8 vCPUs (AMD EPYC).", "r²SCAN single point, with a search for lower states, in our DFT code, 3 runs (72 atoms): 30 to 83 s each on 8 vCPUs (AMD EPYC).", "r²SCAN single point of a reference in our DFT code, 2 runs (2 atoms): 3 to 9 s each on 8 vCPUs (AMD EPYC)."]}